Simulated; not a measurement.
{"formula": "Hf4Ta2Al3C3", "space_group": "C2/c", "property": "electric field gradients and quadrupole couplings", "method": {"name": "r²SCAN", "program": "dft", "known_error": "In our tests on 74 crystals, 83 quadrupole couplings of various elements lay typically 10% from the measured ones, and within 25% four times in five, though small ones can be far off."}, "notes": ["The gradients are for atoms at rest. Vzz is the tensor's principal value of largest size. A coupling is the size of eQVzz/h, for the isotope's tabulated quadrupole moment Q (Stone, IAEA, INDC(NDS)-0833, 2021). A site's number counts its element's sites in the structure's order.", "Spin–orbit coupling is left out, which can move the gradients at and beside Hf and Ta. In our tests it moved some heavy elements' by next to nothing, and Bi's in Bi₂Se₃ by over half."], "caution": "Some of these results are doubtful; see the notes after them.", "values": {"sites": {"Hf1": {"Vzz_1e21_V_per_m2": 8.78, "asymmetry": 0.24, "isotope": "177Hf", "quadrupole_coupling_size_MHz": 715, "highest_NQR_line_MHz": 152}, "Hf2": {"Vzz_1e21_V_per_m2": 8.76, "asymmetry": 0.27, "isotope": "177Hf", "quadrupole_coupling_size_MHz": 714, "highest_NQR_line_MHz": 152}, "Ta": {"Vzz_1e21_V_per_m2": 8.75, "asymmetry": 0.31, "isotope": "181Ta", "quadrupole_coupling_size_MHz": 671, "highest_NQR_line_MHz": 142}, "Al1": {"Vzz_1e21_V_per_m2": -4.51, "asymmetry": 0.35, "Vzz_axis": "at 35° to its shortest bond (to Ta)", "isotope": "27Al", "quadrupole_coupling_size_MHz": 16.0, "highest_NQR_line_MHz": 4.68}, "Al2": {"Vzz_1e21_V_per_m2": -4.52, "asymmetry": 0.33, "Vzz_axis": "at 35° to its shortest bond (to Ta)", "isotope": "27Al", "quadrupole_coupling_size_MHz": 16.0, "highest_NQR_line_MHz": 4.7}, "C1": {"Vzz_1e21_V_per_m2": 0.42, "asymmetry": 0.8}, "C2": {"Vzz_1e21_V_per_m2": 0.33, "asymmetry": 0.44}}}, "structure": {"cell": {"a": 9.602, "b": 5.546, "c": 14.453, "beta": 102.82}, "sites": [["Hf", "8f", 0.1142, 0.0799, 0.0922], ["Hf", "8f", 0.2176, 0.085, 0.4077], ["Ta", "8f", 0.0575, 0.4152, 0.9177], ["Al", "4e", 0, 0.8854, 0.25], ["Al", "8f", 0.1509, 0.4325, 0.2492], ["C", "4c", 0.25, 0.25, 0], ["C", "8f", 0.0821, 0.2533, 0.5]], "relaxed_in": "r²SCAN", "starting_structure": "a calculated one from the Open Quantum Materials Database"}, "ground_state": {"method": "r²SCAN", "program": "dft", "energy_above_hull_meV_per_atom": 13, "magnetic_order": "none"}, "notes_on_the_results": {"notes": ["By Löwdin's projections, Al1's p orbital along the axis of Vzz holds 1.01 electrons, and the two across it 0.67 each on average; Al2's p orbital along the axis of Vzz holds 1.01 electrons, and the two across it 0.67 each on average. These counts move charge from anions to cations, so they compare only between sites with like neighbours, and to about 0.03 electron. In our tests such counts followed large changes of a gradient, but not always those of about 10%.", "At Hf1, Hf2, Ta, C1 and C2, a coarser mesh of k-points may change the gradient by up to a quarter, or by 0.04 × 10²¹ V/m² where it is small.", "Where the asymmetry is near 1, Vzz's sign and axis say little."]}, "run_times": {"this_property": ["r²SCAN single point with electric field gradients, 2 runs (24 atoms): 33 s (243 k-points) and 50 s (576 k-points) on 16 vCPUs.", "r²SCAN single point (24 atoms, 243 k-points): 44 s on 16 vCPUs (Intel Xeon).", "Together these used 34 vCPU-minutes."]}}